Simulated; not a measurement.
{"formula": "Li4CrReO6", "space_group": "C2", "property": "band gap", "method": {"name": "HSE06, without phonons or spin–orbit coupling", "program": "dft", "known_error": "In our tests on 44 magnetic insulators of 3d metals, HSE06 missed the measured gap, mostly an edge of absorption, by 0.7 eV on average, and was usually too wide."}, "notes": ["Whether the gap is direct is judged in the zone of the magnetic cell, which is twice as large as the crystal's primitive cell and folds its bands.", "Spin–orbit coupling, which is left out, may change this gap.", "An atomic sphere holds only a third to three quarters of a 4d or 5d ion's spin.", "The remaining notes are on the crystal's structure and ground state.", "The magnetic orders were compared without spin–orbit coupling, which is strong on Re, and can change which is lowest.", "r²SCAN+U can choose the wrong magnetic order, or give one to a crystal that really has none."], "caution": "Some of these results are doubtful; see the notes after them.", "structure": {"cell": {"a": 5.083, "b": 8.759, "c": 5.086, "beta": 109.49}, "sites": [["Li", "2a", 0, 0, 0], ["Li", "2a", 0, 0.3177, 0], ["Li", "2a", 0, 0.6733, 0], ["Li", "2b", 0, 0.1649, 0.5], ["Cr", "2b", 0, 0.8265, 0.5], ["Re", "2b", 0, 0.4986, 0.5], ["O", "4c", 0.2307, 0.6618, 0.7403], ["O", "4c", 0.2433, 0.4874, 0.2756], ["O", "4c", 0.249, 0.8378, 0.2706]], "relaxed_in": "r²SCAN+U (U = 1 eV on Cr)", "starting_structure": "a calculated one from the Open Quantum Materials Database"}, "values": {"band_gap_eV": 1.69, "gap_type": "indirect", "least_direct_gap_eV": 1.78, "band_gap_with_spin_orbit_eV": null, "sizes_of_the_largest_moments_within_atomic_spheres_μB": {"Cr": 2.43, "Re": 0.9}}, "ground_state": {"method": "r²SCAN+U", "program": "dft", "energy_above_hull_meV_per_atom": 42, "band_gap_eV": 0.47, "band_gap_with_spin_orbit_eV": 0.47, "magnetic_order": "antiferromagnetic"}, "notes_on_the_results": {"notes": ["HSE06 can hold up moments and open a false gap in a compound of a 4d or 5d metal that is really a metal, as many ruthenates and molybdates are.", "HSE06 with spin–orbit coupling isn't set up here for magnets. The change that the coupling makes in r²SCAN+U would leave a gap of 1.69 eV, but what it does to this partly filled shell there needn't hold in HSE06.", "The remaining notes are on the crystal's structure and ground state.", "In its magnetic order, a distortion strains the crystal by up to 1.0% and shifts atoms by up to 0.06 Å, which is averaged out in the structure that is given."]}, "run_times": {"this_property": ["HSE06 single point with band energies (24 atoms, 32 k-points, bands at 6 k-points, spin-polarised): 38 s on 16 vCPUs (AMD EPYC)."]}}